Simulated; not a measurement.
{"formula": "ZnSc2S4", "space_group": "Fd-3m", "property": "an insulator's quasiparticle gap, with spin–orbit coupling", "method": {"name": "G₀W₀ with spin–orbit coupling, starting from the crystal as relaxed in r²SCAN", "program": "dft", "run_in": "G₀W₀ with spin–orbit coupling", "as_run": ["G₀W₀ from r²SCAN, by the DFT code, on the structure that r²SCAN relaxed in the DFT code, with the screening's full dependence on frequency and without phonons. Each band edge is then moved as spin–orbit coupling moves it in r²SCAN."], "by_quantity": ["band gap, least direct gap: G₀W₀ from r²SCAN, plus r²SCAN's shift by spin–orbit coupling"], "in_general": "One step of many-body perturbation theory corrects the band edges, usually r²SCAN's. With elements beyond Ni, each then moves as spin–orbit coupling moves it in r²SCAN. Excitons and phonons are left out. On 23 heavy-atom crystals it missed measured gaps by 0.2 eV on average and 0.9 at worst, mostly too wide. Beyond those, CsF's was 0.8 too narrow. Copper's filled d levels make gaps about 1 eV too narrow, probably partly because our basis is incomplete. The DFT code calculates the quasiparticle levels, and r²SCAN's with and without the coupling. Our own scripts extrapolate the first in plane waves and k-points, interpolate them onto the crystal's denser bands, and add the coupling's effect.", "caveats": ["No parameter was fitted to measurement, but r²SCAN is G₀W₀'s usual start here because it came nearest to measured gaps in tests, which may have included this crystal."]}, "notes": ["G₀W₀ from r²SCAN, by the DFT code, on the structure that r²SCAN relaxed in the DFT code, with the screening's full dependence on frequency and without phonons. Each band edge is then moved as spin–orbit coupling moves it in r²SCAN."], "caution": "Some of these results are doubtful; see the notes after them.", "values": {"band_gap_by_G₀W₀_plus_r²SCAN's_shift_by_spin–orbit_coupling_in_eV": 2.04, "least_direct_gap_by_G₀W₀_plus_r²SCAN's_shift_by_spin–orbit_coupling_in_eV": 2.04, "excess_of_the_least_direct_gap_over_the_band_gap_by_G₀W₀_plus_r²SCAN's_shift_by_spin–orbit_coupling_in_eV": 0}, "structure": {"origin_choice": 2, "cell": {"a": 10.491}, "sites": [["Zn", "8a", 0.125, 0.125, 0.125], ["Sc", "16d", 0.5, 0.5, 0.5], ["S", "32e", 0.2545, 0.2545, 0.2545]], "relaxed_in": "r²SCAN", "starting_structure": "a calculated one from the Materials Project"}, "notes_on_the_results": {"notes": ["Band gap in G₀W₀, with spin–orbit coupling: 2.04 eV, direct, at Γ. Without the coupling the band gap is 2.07 eV. The steps and the error that follow are of that gap.", "In r²SCAN, G₀W₀'s two edge states lie 0.93 eV apart. With bare exact exchange in place of r²SCAN's exchange and correlation they would lie 8.5 eV apart, so screening takes back 6.4 eV. The quasiparticles' weights Z are 0.77 at the top and 0.78 at the bottom.", "Convergence: 64 k-points, with the screening and the empty bands cut off at 100 eV, give an unconverged 1.98 eV. Extrapolating the mesh, from 16 and 64 points, changes that by +0.01 eV. Extrapolating the basis, by runs with harder PAW files and cutoffs of up to 260 eV on a coarser mesh, and by a remainder that is fitted to higher cutoffs in small cells, changes it by +0.08 eV. The numerical error is about ±0.05 eV, mostly from the basis.", "G₀W₀ more than doubles r²SCAN's gap, so it depends more than usual on that start. In our tests on 14 such crystals, a start from HSE06 gave 0.1 to 1.3 eV more, with a median of 0.45."], "on_the_method": {"caveats": ["The numerical error is about ±0.05 eV, mostly from the basis.", "G₀W₀ more than doubles r²SCAN's gap, so it depends more than usual on that start. In our tests on 14 such crystals, a start from HSE06 gave 0.1 to 1.3 eV more, with a median of 0.45."], "uncertainty_of_the_calculation": {"band gap": "0.05 eV"}}}, "run_times": {"this_calculation": ["G₀W₀@r²SCAN quasiparticle energies with their ground state, 4 runs (14 atoms): from 14 s (4 k-points, 771 bands, 105 eV screening cutoff) to 29 s (4 k-points, 1,455 bands, 165 eV screening cutoff) on 4 vCPUs (AMD EPYC), summing to 83 s.", "G₀W₀@r²SCAN quasiparticle energies with their ground state, 2 runs (14 atoms): 27 s (4×4×4 k-mesh, 713 bands, 100 eV screening cutoff) and 41 s (4 k-points, 2,814 bands, 260 eV screening cutoff) on 16 vCPUs (AMD EPYC).", "r²SCAN single point with band energies (14 atoms, 5×5×5 k-mesh, bands at 3 k-points): 6 s on 4 vCPUs (Intel Xeon 6975P-C).", "r²SCAN+SOC single point with band energies (14 atoms, 4×4×4 k-mesh, with a search for the band edges over many further k-points): 8 s on 16 vCPUs (AMD EPYC).", "Together these used 26 vCPU-minutes."]}}